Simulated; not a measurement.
{"what": "Modifying a surface, as before an etch: added F, on bare Ir(111)", "coverage": "1 F atom in the cell, which is 1.3 per nm², or 1/12 for each (1×1) cell of the unreconstructed face", "series": "The coverage changes, through 1, 3, 4, 6, 9, 12 and 18 in the cell.", "method": "Plane-wave PAW DFT in our DFT code, with a smooth cutoff centred on 570 eV, a shifted 4×4 mesh, a dipole correction, and Gaussian smearing of 0.2 eV, extrapolated to zero. Slabs and gases were relaxed in r²SCAN+rVV10. RPBE and rev-vdW-DF2 are single points on the r²SCAN+rVV10 structures and lattice, and of those only rev-vdW-DF2 has dispersion. The cell keeps the untreated lattice, so a modified layer can be strained. Energies have no zero-point, thermal or spin–orbit terms, and none is a barrier. Each slab's energy had a search for lower electronic states, spin-polarised ones included. Each gas is the lowest of a few shapes, in each functional's own lowest spin, which needn't be the measured ground state.", "starting_surface": "Ir₆₀, over 76.4 Å². The slab was cut from the bulk crystal, with 5 atomic layers. The lowest 2 are held at the bulk's places.", "search": "Basin hopping with short anneals, on the learned potentials PET-MAD-XS and PET-MAD-S (1.6), which have no spin, tried 6,531 structures, with the added atoms on the surface, in its bonds and beneath it. The lowest structures with other added elements were also tried here, first on a learned potential. The surface's own atoms could move, but none was added or lost. A structure didn't count if a molecule had come off, if two like added atoms had bonded, if one lay among the held atoms, or if it stood over 6 Å above the starting top. DFT calculated 3 of them and relaxed 1, with PET-MAD-S choosing the optimiser's steps. DFT ranked them without spin, apart from the few that had a search for lower states. The lowest in this cell needn't be the real surface's form, nor one that it can reach.", "known_errors": "This kind's check against measurements passed for structures, and missed for energies and levels. In r²SCAN+rVV10, 25 bond lengths of adatoms on metals, Si and Ge were off by a mean 1.3% (0.03 Å), and the commonest site was right in all 30 layers, though for I on Ni(100) the lowest structure was a rebuilt one, and not the measured overlayer. It overbound H, O, Cl and I on metals by a mean 12% of the bond to the free atom (0.41 eV in 14 cases, against a mark of 8%), and by 28% in the four with a halogen. On those 14, rev-vdW-DF2 erred by 12% and RPBE by 5%. They take the lowest calculated coverage, which can be below the measured one. In r²SCAN+rVV10, eight changes of a work function, ionisation energy or electron affinity were off by a mean 38% (0.51 eV, against a mark of 25%), and 11 of 12 measured signs were right. The largest error was 87% (2.6 eV), for O on diamond, where the search found a rebuilt layer that the real surface needn't have. Against nine measured enthalpies of reactions among main-group gases, the bare electronic energies were off by a mean 2% (0.16 eV) in r²SCAN+rVV10, 8% in RPBE, 5% in rev-vdW-DF2 and 2% in HSE06. Against four of tungsten's fluorides, which also lack spin–orbit coupling, r²SCAN+rVV10 overbound by a mean 7% (0.9 eV). Removal energies haven't been checked against measurements, and aren't etch rates. They can jump by several eV between coverages, with how well the hole heals. Of about 1,600 whose remaining atoms another calculation also reached, a fifth were over 10% lower with the rest in its lowest known form. RPBE's removal energies can be far below the others'. In one test each on Si, TiN and HfO₂, relaxing the slabs in RPBE at its own volume raised them by 1, 5 and 19% (up to 0.65 eV), which closed under a fifth of that difference. A second search, twice as hard and from another seed, ended over 0.05 eV a cell above or below the first in 3 of 78 plain overlayers, and in 33 of 76 rebuilt layers. Those 33 differed by a median 3% of the mean reaction energy (0.04 eV), and four by over 10%. On the same structures and one k-point, VASP differed from our DFT code by a mean 0.7% in both 173 reaction energies (0.01 eV) and 100 removal energies (0.03 eV).", "lowest_structure_in_r²SCAN+rVV10": "The added atoms lie on the surface, and break none of its back bonds.", "reaction_energies_eV (negative is downhill)": [{"reaction": "1/2 F₂(g) → F(surface)", "mean_from_the_starting_surface": {"r²SCAN+rVV10": -2.65, "RPBE": -2.19, "rev-vdW-DF2": -2.45}, "methods_on_its_sign": "they agree"}, {"reaction": "F(g) → F(surface)", "mean_from_the_starting_surface": {"r²SCAN+rVV10": -3.51, "RPBE": -3.17, "rev-vdW-DF2": -3.63}, "methods_on_its_sign": "they agree"}, {"reaction": "HF(g) → F(surface) + 1/2 H₂(g)", "mean_from_the_starting_surface": {"r²SCAN+rVV10": 0.17, "RPBE": 0.5, "rev-vdW-DF2": 0.26}, "methods_on_its_sign": "they agree"}], "taking_off_an_atom": {"about": "The energy to take one atom of the surface into the gas, alone or with ligands from within 5 Å. PET-MAD-S ranked up to 12 unlike atoms that have enough within that reach, mostly with only their own and the nearest others, and DFT relaxed what the easiest of those left behind. That had no further search, so each value is an upper bound on its reaction's energy in this cell. A lone atom was taken from a modified site. Bonds and moves are net changes, since a like atom can drop into the hole. Only these products were tried.", "from_this_surface": [{"leaves_as": "IrF(g)", "its_unpaired_electrons_in_r²SCAN+rVV10": 2, "energy_eV": {"r²SCAN+rVV10": 8.72, "RPBE": 7.21, "rev-vdW-DF2": 8.56}, "methods_on_the_sign": "they agree", "bonds_cut": {"Ir–Ir": 9}, "its_ligands": "It had 1 of its 1 ligand already.", "atoms_tried": 2, "largest_move_of_the_rest_Å": 0.03}], "from_the_starting_surface": [{"leaves_as": "Ir(g)", "its_unpaired_electrons_in_r²SCAN+rVV10": 3, "energy_eV": {"r²SCAN+rVV10": 9.39, "RPBE": 8.04, "rev-vdW-DF2": 9.35}, "methods_on_the_sign": "they agree", "bonds_cut": {"Ir–Ir": 9}, "atoms_tried": 1, "largest_move_of_the_rest_Å": 0.05}]}, "the_modified_layer": {"about": "All in r²SCAN+rVV10, as means over each group. For the surface's own atoms, two numbers are the values before and after the modification. Bonds are judged by distance. A back bond joins two of the starting surface's atoms, other than H and terminal groups, and counts as broken once it's 25% longer or another atom has gone into it. ICOHP (more negative for a stronger covalent bond, and not a bond energy) and the bond order ICOBI come from our DFT code's own, still provisional projection, and compare only between bonds of the same elements. Bader's charges are left out where their basins are in doubt. Löwdin's depend on the projection, and show only trends.", "added_atoms": [{"atoms": "1 F, bonded to 1 Ir", "height_over_those_Å": 1.94, "Bader_charge_e": -0.59, "Löwdin_charge_e": -0.5, "F–Ir": {"length_Å": 1.942, "ICOHP_eV": -3.75, "ICOBI": 0.44}}], "lowest_and_highest_added_atom_over_the_starting_top_Å": [2.0, 2.0], "mean_distance_to_the_nearest_like_added_atom_Å": {"F": 9.39}, "the_surface's_atoms": [{"atoms": "1 Ir, bonded to 1 F of the added atoms", "rise_Å": 0.06, "Bader_charge_e": [-0.07, 0.34], "change_of_Löwdin_charge_e": 0.33, "back_bonds_an_atom": {"before": 9.0, "kept": 9.0}, "kept_back_bonds": {"to": "Ir", "length_Å": [2.699, 2.724], "ICOHP_eV": [-1.53, -1.44], "ICOBI": [0.277, 0.254]}}], "broken_back_bonds_in_the_cell": 0}, "levels_eV": {"work_function_before_and_after": {"r²SCAN+rVV10": [5.65, 6.09], "RPBE": [5.36, 5.79], "rev-vdW-DF2": [5.77, 6.19]}, "its_change": {"r²SCAN+rVV10": 0.45, "RPBE": 0.43, "rev-vdW-DF2": 0.42}}, "other_structures": {"others_that_r²SCAN+rVV10_relaxed_to_within_0.01_to_0.2_eV_a_cell": 0}, "structure": {"about": "Relaxed in r²SCAN+rVV10, in Cartesian Å, and without its 36 deepest atoms.", "cell": [[9.391, 0.0, 0.0], [-4.695, 8.133, 0.0], [0.0, 0.0, 28.0]], "added": ["F 1.57 8.13 12.80"], "others": ["Ir 6.26 0.00 10.86", "Ir -0.78 4.07 10.80", "Ir 1.56 0.00 10.80", "Ir 3.91 4.07 10.80", "Ir -3.13 5.42 10.80", "Ir 1.57 2.71 10.80", "Ir 6.26 2.74 10.79", "Ir -0.76 1.37 10.79", "Ir 3.93 6.76 10.79", "Ir 3.89 1.37 10.79", "Ir -0.81 6.77 10.79", "Ir 1.57 5.40 10.79", "Ir 7.81 0.00 8.65", "Ir 5.48 1.34 8.65", "Ir 0.79 6.79 8.65", "Ir 7.82 2.71 8.63", "Ir 3.13 0.00 8.63", "Ir 3.13 5.42 8.63", "Ir -1.56 5.42 8.62", "Ir 0.78 4.07 8.62", "Ir -3.91 6.78 8.62", "Ir 3.13 2.71 8.62", "Ir 0.78 1.35 8.62", "Ir 5.48 4.06 8.62"]}, "run_times": ["r²SCAN+rVV10 relaxation of the starting surface in our DFT code, with other functionals' single points (60 atoms): 1,848 s on 16 vCPUs (AMD EPYC).", "r²SCAN+rVV10 relaxations of a gas in our DFT code, with other functionals' single points, 6 runs (1 to 2 atoms): 29 to 2,480 s each on 8 vCPUs (AMD EPYC, Intel Xeon).", "relaxations with the treatment undone, on the learned potential PET-MAD-S (1.6): 19 s on 32 vCPUs (AMD EPYC).", "r²SCAN+rVV10 relaxations of the surfaces that products leave behind, in our DFT code, with other functionals' single points, 2 runs (59 atoms): 953 to 1,747 s each on 32 vCPUs (AMD EPYC, Intel Xeon).", "basin hopping on the learned potentials PET-MAD-XS and PET-MAD-S (1.6), 2 runs (61 atoms): 482 to 768 s each on 16 vCPUs (AMD EPYC, Intel Xeon).", "r²SCAN+rVV10 relaxations of a coverage's candidates in our DFT code, with other functionals' single points (61 atoms): 1,490 s on 32 vCPUs (Intel Xeon).", "relaxations with a learned potential, and not DFT (61 atoms): 1 s on one shared H100.", "a look for atoms to remove, on the learned potential PET-MAD-S (1.6): 19 s on 32 vCPUs (AMD EPYC 9755)."]}